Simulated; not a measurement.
{"material": "amorphous La₅₈Si₄₂ oxide", "nominal_atomic_percent": {"La": 21.4, "O": 63.1, "Si": 15.5}, "how_its_cells_were_made": "The learned potential PET-MAD-S 1.6 cooled 6 melts of about 102 atoms (starting temperature 3800 to 4100 K) at 84 to 90 K/ps, with its pressure corrected to DFT's, to 45% of their starting temperature, and then to 300 K in a few ps. VASP, in r²SCAN+rVV10 without spin, then relaxed each glass's atoms and volume at 0 K. Springs kept the hot anions from pairing. So fast a quench leaves more disorder than a real glass has, and the composition may really crystallise or unmix.", "cell": "Number 1 of 6. One cell's values scatter about the glass's.", "atoms_in_the_cell": {"La": 22, "O": 65, "Si": 16}, "structure": {"method": "A learned potential's quench, last relaxed in r²SCAN+rVV10 by our DFT code.", "cubic_cell_side_angstrom": 11.505, "positions_angstrom": {"La": [[7.76, 2.26, 7.47], [5.42, 10.8, 6.88], [2.86, 0.42, 10.85], [3.19, 7.89, 4.43], [8.03, 7.76, 1.27], [2.0, 0.06, 5.86], [0.4, 8.6, 0.23], [1.86, 3.64, 4.85], [5.67, 4.35, 10.19], [5.32, 11.22, 2.27], [1.05, 1.49, 2.28], [10.59, 8.76, 3.81], [5.13, 5.45, 6.49], [8.92, 1.9, 3.53], [4.29, 3.45, 2.23], [1.77, 4.11, 10.89], [11.28, 4.98, 2.18], [2.25, 8.09, 8.1], [10.32, 1.63, 10.68], [8.12, 8.14, 6.5], [8.38, 5.53, 4.31], [8.35, 9.93, 9.67]], "O": [[1.0, 1.87, 11.36], [0.91, 8.08, 5.66], [8.29, 11.12, 7.58], [10.13, 6.83, 5.53], [8.57, 11.45, 11.37], [4.79, 3.7, 4.71], [8.19, 5.38, 0.05], [3.77, 7.74, 0.73], [8.77, 3.9, 2.21], [11.09, 3.03, 3.5], [5.99, 1.91, 3.26], [3.67, 1.09, 7.53], [9.73, 9.7, 1.62], [9.69, 8.04, 10.88], [8.02, 7.93, 3.96], [9.52, 8.3, 8.33], [5.99, 1.4, 5.88], [2.33, 9.29, 10.59], [0.88, 3.7, 8.55], [7.42, 3.33, 5.04], [9.61, 5.84, 9.34], [6.41, 9.75, 5.02], [10.49, 4.07, 11.13], [6.19, 8.96, 2.43], [3.46, 9.84, 6.2], [6.47, 8.86, 8.18], [9.19, 1.16, 5.72], [1.86, 3.69, 1.88], [5.88, 6.3, 8.9], [1.25, 8.54, 2.58], [0.72, 1.13, 8.8], [1.53, 10.77, 1.23], [9.41, 9.97, 5.42], [8.15, 3.58, 9.73], [0.79, 10.79, 3.78], [10.1, 2.38, 8.25], [1.53, 10.3, 8.19], [4.55, 10.26, 0.09], [2.53, 1.64, 4.15], [5.5, 7.34, 4.56], [7.89, 11.5, 2.44], [7.41, 6.0, 6.24], [3.86, 5.09, 0.29], [3.37, 6.01, 2.74], [0.71, 5.81, 7.03], [0.29, 7.5, 9.52], [6.88, 8.18, 10.64], [3.77, 1.34, 1.24], [3.92, 2.53, 9.82], [3.44, 6.93, 6.51], [10.01, 6.88, 2.37], [6.37, 3.63, 0.84], [10.21, 0.88, 1.6], [7.01, 5.79, 2.3], [5.48, 3.4, 7.95], [0.71, 5.76, 4.36], [5.98, 1.03, 8.72], [2.49, 5.63, 9.08], [0.66, 2.24, 6.35], [10.93, 11.18, 7.09], [3.32, 10.12, 3.2], [2.87, 4.2, 6.84], [4.41, 8.31, 9.68], [10.79, 10.74, 9.8], [1.52, 6.28, 0.69]], "Si": [[7.55, 4.58, 1.38], [3.11, 6.3, 1.18], [4.67, 2.0, 8.42], [3.81, 8.91, 11.12], [9.16, 4.67, 10.37], [0.2, 11.08, 8.52], [0.23, 6.6, 5.67], [1.82, 4.88, 7.84], [1.79, 10.08, 2.68], [9.43, 11.23, 6.41], [0.15, 2.39, 7.85], [5.97, 2.56, 4.75], [5.95, 7.84, 9.35], [9.08, 11.19, 1.4], [6.46, 8.51, 3.97], [10.19, 7.36, 9.46]]}}, "density": {"method": "The volume that VASP's r²SCAN+rVV10 gave after the learned potential's quench.", "known_error": "It was 4% from the measured density (root mean square) in 45 oxide glasses and dense films.", "g_per_cm3": 4.96}, "thermal_conductivity": {"method": "Calculated by the harmonic theory of Allen and Feldman, in r²SCAN+rVV10 without spin, by our plane-wave PAW DFT code. That relaxed the cell's atoms again at its volume, to 0.003 eV/Å, and found its force constants by perturbation theory, at 500 eV and Γ. They were interpolated to 4×4×4 wavevectors, with the long-ranged forces of the Born charges. A mode's diffusivity sums its couplings to the others by the heat flux, and we gave that sum's delta function a Gaussian's standard deviation of 1 meV, which is four spacings of the lower half of the modes. The modes have Bose–Einstein statistics, and the structure is frozen at every temperature. Anharmonicity, the long free paths of sound waves, any electrons' heat and a film's interfaces are left out.", "known_error": "It usually reads low, and it failed its check on films. For about 55 bulk oxide glasses at room temperature, it gave a median 0.8 of the measured value, and 0.65 to 1.1 for eight in ten. About a quarter of those were measured as diffusivities, which we multiplied by our own heat capacities. For 19 oxide and nitride films the median was 0.8 too, but that range was 0.5 to 1.6, and it predicted the changes between one laboratory's films no better than assuming none. In–Zn and In–Ga–Zn oxides read 0.45 to 0.75, and no oxide of Hf or Zr could be checked. Other temperatures are nearly unchecked, and the cold values can be much lower still, as Si₃N₄'s was at 100 K.", "at_300_k_w_per_m_k": 0.602, "along_x_y_and_z_at_300_k_w_per_m_k": [0.536, 0.673, 0.598], "by_temperature_w_per_m_k": {"100 K": 0.335, "150 K": 0.442, "200 K": 0.515, "250 K": 0.566, "300 K": 0.602, "400 K": 0.649, "500 K": 0.676, "600 K": 0.693}}, "dielectric_response": {"method": "Perturbation theory in r²SCAN+rVV10 by our DFT code, on a shifted 2×2×2 mesh, with the ions' part from the harmonic modes at Γ. One soft mode can dominate that part in a cell.", "known_error": "These weren't themselves checked against measurements. In 356 oxide cells both constants were a median 2% above those of a method in VASP, whose static constant erred by about 25% against measured oxides. That one was 1.6 to 1.8 times too high for five of nine films with much La or Zr, and only 0.4 to 0.6 of the four highest measured constants, those of Nb₂O₅, SrTa₂O₆, LaLuO₃ and a bismuth borate.", "electronic_dielectric_constant": 3.43, "static_dielectric_constant": 15.4, "mean_born_charges_e": {"La": 4.02, "O": -2.14, "Si": 3.17}}, "run_times": ["r²SCAN+rVV10 relaxation, perturbation theory with a field and Allen–Feldman sums in our DFT code (103 atoms): 659 s on 16 vCPUs (AMD EPYC)."]}